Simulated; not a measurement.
{"formula": "SrLaAgTe2S", "space_group": "Cmcm", "property": "relaxed structure and formation energy", "method": {"name": "r²SCAN+rVV10", "program": "dft"}, "notes": ["A learned potential took the relaxation's first steps, and DFT finished it. No distortion of lower symmetry was looked for, except any that an order of spins or orbitals brings, so the crystal may be unstable against one.", "The values with spin–orbit coupling rest on a further run, with no atom moved. All the others leave it out.", "The hull is built from a list of measured and predicted phases of these elements, in the same method. Most of those were relaxed by a learned potential and then loosely by DFT, which in a few left the potential's cell as it was.", "In our tests the cohesive energies of 22 transition metals missed by 0.4 eV per atom on average, and a compound carries its elements' errors in proportion.", "Our list of phases has no other structure of this formula, so none was compared.", "r²SCAN+rVV10 puts Cu's and Ag's filled d levels too high, so such a compound's gap is typically 0.6 to 1.1 eV too narrow, and can close.", "With spin–orbit coupling a gap in r²SCAN+rVV10 is usually too narrow, so it needn't be nearer the real one than the gap without."], "structure": {"cell": {"a": 4.44, "b": 14.531, "c": 10.882}, "sites": [["Ag", "4c", 0, 0.4805, 0.25], ["Sr", "4c", 0, 0.7257, 0.25], ["La", "4a", 0, 0, 0], ["Te", "8f", 0, 0.3483, 0.0644], ["S", "4c", 0, 0.0779, 0.25]], "relaxed_in": "r²SCAN+rVV10", "before_relaxation": {"source": "a calculated one from the Open Quantum Materials Database", "space_group": "Cmcm", "cell": {"a": 4.419, "b": 14.712, "c": 10.919}, "sites": [["Ag", "4c", 0, 0.4793, 0.25], ["Sr", "4c", 0, 0.7245, 0.25], ["La", "4a", 0, 0, 0], ["Te", "8f", 0, 0.348, 0.0637], ["S", "4c", 0, 0.078, 0.25]]}}, "values": {"formation_energy_eV_per_atom": -1.619, "energy_above_hull_meV_per_atom": 58, "cohesive_energy_eV_per_atom": 4.52, "band_gap_eV": 1.26, "gap_is_direct": false, "least_direct_gap_eV": 1.64, "density_g_per_cm3": 5.88, "volume_Å3_per_atom": 29.26, "magnetic_order": "none", "formation_energy_with_spin_orbit_eV_per_atom": -1.615, "band_gap_with_spin_orbit_eV": 1.11, "least_direct_gap_with_spin_orbit_eV": 1.49, "dimensions_of_bonding": 3, "is_polar": false, "nearest_neighbours_Å": {"Ag–S": 2.63, "Ag–Te": 2.79, "La–S": 2.95, "Sr–S": 3.09}, "neighbours": {"Ag": "2 S at 2.63 Å, 2 Te at 2.79 Å and 4 La at 3.52 Å [AgS₂Te₂ tetrahedron, angles 93 to 115°]", "Sr": "2 S at 3.09 Å (92° apart), 6 Te (4 at 3.49 and 2 at 3.59 Å) and 1 Ag at 3.56 Å", "La": "2 S at 2.95 Å, 4 Te at 3.21 Å and 4 Ag at 3.52 Å [LaS₂Te₄ octahedron, angles 86 to 94°]", "Te": "1 Ag at 2.79 Å, 2 La at 3.21 Å and 3 Sr (2 at 3.49 and 1 at 3.59 Å)", "S": "2 Ag at 2.63 Å (115° apart), 2 La at 2.95 Å and 2 Sr at 3.09 Å"}, "lowest_mixture_of_other_formulas": [{"formula": "La2TeS2", "space_group": "P-3m1", "share_of_atoms": 0.417, "formation_energy_eV_per_atom": -2.344, "structure_is_by_analogy": true}, {"formula": "SrTe", "space_group": "Fm-3m", "share_of_atoms": 0.333, "formation_energy_eV_per_atom": -2.04, "structure_is_from": "the Materials Project"}, {"formula": "Ag2Te", "space_group": "P2_1/c", "share_of_atoms": 0.25, "formation_energy_eV_per_atom": -0.081, "structure_is_from": "the Materials Project"}], "energy_above_that_mixture_meV_per_atom": 58}, "notes_on_the_results": {"notes": ["Through its 2 Te and 2 S, Ag shares edges with 3 Sr and 4 La, and corners with 2 Ag (Ag–S–Ag 115°) and 4 Sr. Through its 6 Te and 2 S, Sr shares faces with 2 Sr, edges with 3 Ag, 4 Sr and 6 La, and corners with 4 Ag and 4 La. Through its 4 Te and 2 S, La shares edges with 4 Ag, 6 Sr and 2 La, and corners with 4 Sr and 2 La (La–S–La 135°).", "The formation energy is relative to fcc Ag, fcc Sr (ferromagnetic in r²SCAN+rVV10, unlike the real metal; the moments lower that metal by about 8 meV per Sr atom), double hcp La, trigonal Te and orthorhombic S₈.", "No moments survive from a start with parallel spins.", "The band gap is indirect, from Γ to the zone-boundary point k = (0, 1, 0). The least direct gap lies at Γ. Here k is in the reciprocal axes of the conventional cell."], "on_the_method": {"known_error": "On compounds with a large volume per atom in our tests, it missed measured formation enthalpies by 0.06 eV per atom and volumes by 1.7% on average. Its competing phases and elements may have used any of our builds. Put on one zero, their energies agreed within 0.13 meV per atom in nine of ten, but about one magnetic run in fifty ended in another state."}}, "run_times": {"relaxation_and_ground_state": ["The learned potential PET-MAD, first guess at the structure, which DFT may not use (12 atoms): 17 s on 4 vCPUs (AMD EPYC).", "r²SCAN+rVV10 single point, 3 runs (12 atoms): from 12 s (24 k-points) to 21 s (120 k-points) on 4 vCPUs (AMD EPYC), summing to 52 s.", "r²SCAN+rVV10 relaxation (12 atoms, 45 k-points, 6 steps): 10 s on 16 vCPUs (AMD EPYC).", "r²SCAN+rVV10 single point with band energies (12 atoms, 45 k-points, bands at 52 k-points): 11 s on 16 vCPUs (AMD EPYC).", "r²SCAN+rVV10 single point with band energies (12 atoms, 45 k-points, bands at 13 k-points): 14 s on 4 vCPUs (AMD EPYC).", "r²SCAN+rVV10+SOC single point with band energies, 2 runs (12 atoms, 24 k-points): 14 s (bands at 9 k-points) and 17 s (with a search for the band edges over many further k-points) on 16 vCPUs (AMD EPYC).", "Together these used 19 vCPU-minutes."]}}